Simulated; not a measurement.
{"formula": "Pd3Pt2Sb", "space_group": "Cmmm", "property": "electric field gradients and quadrupole couplings", "method": {"name": "r²SCAN", "program": "our DFT code", "known_error": "These runs use's own PAW data, which differ from the ground state's."}, "notes": ["The gradients are for atoms at rest. Vzz is the tensor's principal value of largest size. A coupling is the size of eQVzz/h, for the isotope's tabulated quadrupole moment Q (Stone, IAEA, INDC(NDS)-0833, 2021). A site's number counts its element's sites in the structure's order.", "Spin–orbit coupling is left out, which can move the gradients at and beside Pt and Sb. In our tests it moved some heavy elements' by next to nothing, and Bi's in Bi₂Se₃ by over half.", "We haven't compared a gradient at Pt with measurement, so the known error doesn't cover it."], "caution": "Some of these results are doubtful; see the notes after them.", "structure": {"cell": {"a": 4.101, "b": 11.552, "c": 4.007}, "sites": [["Pd", "2a", 0, 0, 0], ["Pd", "4j", 0, 0.1659, 0.5], ["Pt", "4i", 0, 0.3335, 0], ["Sb", "2c", 0.5, 0, 0.5]], "relaxed_in": "r²SCAN", "starting_structure": "a calculated one from the Alexandria database"}, "values": {"sites": {"Pd1": {"Vzz_1e21_V_per_m2": -8.19, "asymmetry": 0.06, "isotope": "105Pd", "quadrupole_coupling_size_MHz": 131, "highest_NQR_line_MHz": 39.2}, "Pd2": {"Vzz_1e21_V_per_m2": -4.09, "asymmetry": 0.3, "isotope": "105Pd", "quadrupole_coupling_size_MHz": 65.2, "highest_NQR_line_MHz": 19.2}, "Pt": {"Vzz_1e21_V_per_m2": -12.0, "asymmetry": 0.06, "Vzz_axis": "along a"}, "Sb": {"Vzz_1e21_V_per_m2": 4.46, "asymmetry": 0.5, "isotope": "121Sb", "quadrupole_coupling_size_MHz": 58.6, "highest_NQR_line_MHz": 16.8}}}, "ground_state": {"method": "r²SCAN", "program": "our DFT code", "energy_above_hull_meV_per_atom": 28, "magnetic_order": "none"}, "notes_on_the_results": {"notes": ["By Löwdin's projections in our DFT code, Pt's d orbitals hold 9.08 electrons, and dxy + dx²−y² − (dxz + dyz)/2 − dz² is −0.04, with z along the axis of Vzz. These counts move charge from anions to cations, so they compare only between sites with like neighbours, and to about 0.03 electron. A positive imbalance makes Vzz more positive, but uneven p orbitals, which aren't counted, often outweigh it.", "The gradient at Pd1, Pd2 and Pt is what is left of large parts that cancel. In our repeats of gradients over 0.3 × 10²¹ V/m² that passed our other checks, our DFT code's and VASP's sizes differed by over a quarter at 3 of 36 sites of Pd.", "At Pd1, Pd2 and Sb, a coarser mesh of k-points may change the gradient by up to a quarter, or by 0.04 × 10²¹ V/m² where it is small."]}, "run_times": {"this_property": ["Our DFT code, r²SCAN single point with electric field gradients (6 atoms, 4,200 k-points): 66 s on 4 vCPUs (Intel Xeon).", "Our DFT code, r²SCAN single point with electric field gradients on a coarser k-mesh as a check (6 atoms, 1,944 k-points): 32 s on 4 vCPUs (Intel Xeon).", "Our DFT code, r²SCAN single point (6 atoms, 864 k-points): 28 s on 4 vCPUs (AMD EPYC).", "Together these used 8.4 vCPU-minutes."]}}